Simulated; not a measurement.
{"formula": "CoTeI", "space_group": "Pmmn", "property": "orbital make-up of the electronic states", "method": {"name": "r²SCAN+rVV10, with Löwdin's projections of the states", "program": "our DFT code", "known_error": "In our tests on 61 crystals, our DFT code and VASP agreed within 0.05 eV on a centre and 1 point on a share nine times in ten, but another choice of orbitals often changes a share by 10 to 60% of itself, and typically moves a centre by 0.1 eV, or by 0.3 for an early metal's d and 0.7 for a metal's p."}, "notes": ["Our DFT code projects the states on free atoms' orbitals, made orthogonal by Löwdin's method, and our own script averages over energy, so counts and shares are approximate.", "A shell's centre is the mean energy of the middle 80% of its filled states, over all its element's atoms, and its marks are the means around their 10% and 90% points. Its count includes its share of the bonds, so a formally empty shell has one too.", "Energies are from the Fermi level, and states are counted down to −12 eV, or −17 for Te 5s, Te 5p and I 5p. A shell may have gaps between its marks, so its centre is a mean and needn't be a level. Weight in a distant band can pull a mark far out, and the centre too.", "Densities of states are of both spins, and are converged to about 5%, except beside narrow peaks and in dips. Those at the Fermi level are averaged over about 0.1 eV, so beside a steep edge they take in its tail.", "The rest of the states lies in shells that aren't named, such as most elements' outer s, or in no orbital, as between the atoms. Most metals' empty p shells aren't projected on, so their neighbours' counts and shares take in part of that weight.", "These states are calculated without spin–orbit coupling, which would split I 5p and Te 5p.", "The remaining notes are on the crystal's structure and ground state.", "Without a U, r²SCAN+rVV10 can turn an insulating oxide or halide with moments into a metal.", "r²SCAN+rVV10 can give a metal moments that are too large, or that the real one lacks, and can choose the wrong order."], "caution": "The crystal's structure or ground state is in some doubt; see the notes after the results.", "values": {"filled_shells": {"Co 3d": {"electrons_per_atom": 7.9, "centre_eV": -1.44, "lower_mark_eV": -3.4, "upper_mark_eV": -0.5}, "Te 5s": {"electrons_per_atom": 1.8, "centre_eV": -11.53, "lower_mark_eV": -13.0, "upper_mark_eV": -7.6}, "Te 5p": {"electrons_per_atom": 4.1, "centre_eV": -3.42, "lower_mark_eV": -5.9, "upper_mark_eV": -0.9}, "I 5p": {"electrons_per_atom": 5.2, "centre_eV": -2.79, "lower_mark_eV": -4.7, "upper_mark_eV": -0.6}}, "states_at_the_fermi_level_per_eV_per_atom": 0.28, "mean_states_per_eV_per_atom_in_ranges_from_the_fermi_level": {"−1.5 to 0 eV": 1.53, "−0.3 to 0 eV": 0.78, "0 to 0.3 eV": 0.19, "0 to 1.5 eV": 0.36}, "shares_at_the_fermi_level_percent": {"Co 3d": 40, "I 5p": 34, "Te 5p": 23, "Te 5s": 1, "the rest": 2}, "states_at_the_fermi_level_per_eV_per_atom_of_its_element": {"Co 3d": 0.33, "Te 5s": 0.01, "Te 5p": 0.19, "I 5p": 0.29}}, "structure": {"origin_choice": 2, "cell": {"a": 3.763, "b": 5.117, "c": 8.176}, "sites": [["Co", "2a", 0.25, 0.25, 0.1377], ["Te", "2b", 0.25, 0.75, 0.0696], ["I", "2b", 0.25, 0.75, 0.6456]], "relaxed_in": "r²SCAN+rVV10", "starting_structure": "a calculated one, made by putting other elements into a structure from the Materials Project or the Crystallography Open Database and relaxing it with the learned potential PET-OMat"}, "ground_state": {"method": "r²SCAN+rVV10", "program": "our DFT code", "energy_above_hull_meV_per_atom": 81, "magnetic_order": "antiferromagnetic", "kind_of_order_is_decided_in_this_method": false}, "notes_on_the_results": {"notes": ["Within 1.5 eV of the Fermi level the density of states, per eV and atom and averaged over about 0.1 eV, is highest (2.43) at −1.05 eV. It stays above half of that from −1.28 to −0.28 eV. Within 1.5 eV of the Fermi level it is lowest (0.13) at +0.35 eV.", "The remaining notes are on the crystal's structure and ground state.", "The magnetic order is undecided, since the lowest states are too close to rank with confidence.", "In its magnetic order, a distortion shifts atoms by up to 0.01 Å, which is averaged out in the structure that is given."]}, "run_times": {"this_property": ["Our DFT code, r²SCAN+rVV10 single point with density of states (12 atoms, 175 k-points, 936-point k-mesh for the density of states, spin-polarised): 2.0 min on 16 vCPUs (Intel Xeon)."]}}